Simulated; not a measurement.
{"step": "Mo(CH2CHCH2)2* → Mo(CH2CHCH2)* + CH2CHCH2*", "face": "Mo(110)", "about": "Part of a network of reactions for the thermal atomic layer deposition of Mo on itself. The slab was cut from the crystal at rev-vdW-DF2's lattice (a = 3.149 Å), and is 6.7 Å thick, with its lowest 50% of atoms held. In rev-vdW-DF2's tests of this slab with Cl, CO and an adatom, a finer k-mesh than the energies' moved an energy of adsorption by up to 0.03 eV (1.5%), a wider cell (where the site was the same) by 0.02 eV (0.8%), and more held layers by 0.02 eV (0.9%), where the percentages are of those energies' mean size. ", "method": "Plane-wave PAW DFT in our DFT code. rev-vdW-DF2 made the structures and vibrations, from starts that learned potentials proposed, and r²SCAN+rVV10, optB88-vdW and RPBE are single points on those structures. optB88-vdW is close kin to rev-vdW-DF2, so their agreement shows little, and RPBE has no dispersion, so it binds large fragments too weakly. A star marks what is adsorbed. Each fragment is alone in its cell on a clean face, where a film that grows is crowded and rough. Energies are electronic, with no zero-point energy unless they say so. The slab is Mo64, with its lowest 32 atoms held, in a cell of 1.12 nm² by 22.5 Å, with a dipole correction. Its k-mesh is 2×2 shifted for structures and 3×3 for energies, which are extrapolated from a Gaussian smearing of 0.2 eV. Each energy had a search for lower electronic states. rev-vdW-DF2's also tested for a magnet, and the other methods have spin only where it found one. Wavenumbers are with the slab held still, so by the reduced mass the stretch of a bond to one of its atoms is too low, by up to about half where that atom is much the lighter. Reactants and products are each at their lowest found, and apart, from runs that aren't among those timed here. Atoms count as bonded within 1.22 times the sum of their covalent radii plus 0.1 Å, and hollows of different stacking aren't told apart.", "search": "The learned potential PET-MAD began 32 scans, and refined the lowest, which it also tried at 24 other places. Another learned potential climbed from 32 copies of the lowest tops. DFT tried 1 of the lowest paths, and a lower one may exist. Moves between sites and conformers are taken to be faster than the step. One calculator jumped between all these structures, which is the likely cause of any warning on its trajectory's energy.", "known_errors": ["Against 15 barriers of small molecules on Ru, Rh, Ir and NiAl, derived from measurements (three are those of functionals that match molecular beams, one of them RPBE), the mean absolute error was 0.41 eV (46% of the mean size) in rev-vdW-DF2, 0.50 (55%) in r²SCAN+rVV10, 0.35 (39%) in optB88-vdW and 0.16 (18%) in RPBE. On average rev-vdW-DF2 put the 7 from the gas 0.56 eV (77%) too low, the 5 splittings on the surface 0.29 eV (31%) too low and the 3 recombinations 0.28 eV (22%) too high. In rev-vdW-DF2, 29 differences between them of over 0.2 eV (0.87 on average) were 58% off, and 86% had the right sign. So rev-vdW-DF2 missed our pass mark (0.2 eV and 25%, with differences under 50% off and 85% right in sign). RPBE met it. Trends between faces are barely tested. No measured case had a halogen, a precursor or a large ligand, or was on Mo or a silicide.", "In all 26 whole reactions that were checked against tabulated enthalpies (of metal halides, carbonyls and RuO₄), all four methods put the way from the gaseous precursor to the film too far uphill, by a mean 1.6 to 1.9 eV a molecule (47% to 57% of the mean size). Their spread doesn't show this error, and how it's shared among the steps is unknown.", "A random 162 steps were searched again on PET-MAD alone, about three times as hard and from another seed. In rev-vdW-DF2 its top was over 0.1 eV lower (about 14% of a typical barrier) in 24, and that much higher in 11. Only 10 of the lower ones were converged saddles that lead to the products, and those were at most 0.5 eV lower.", "As a test of the program alone, VASP made r²SCAN+rVV10 single points on the same structures for 1099 steps of smaller fragments without spin. Its barriers differed from our DFT code's by a mean 0.004 eV (0.6% of their mean size), and by at most 0.03."], "outcome": "The top is a saddle that was converged on DFT's forces, with a negative curvature along its mode. DFT relaxations from its two sides gave the structures before and after it. Those could stop at 0.05 eV/Å, so either may be a shelf and no true minimum.", "top_above_the_reactants_eV": {"rev-vdW-DF2": 1.01, "r²SCAN+rVV10": 1.11, "optB88-vdW": 0.89, "RPBE": 0.85, "range": "0.26 eV, 27% of their mean size (0.22 eV without RPBE)"}, "reaction_energy_eV": {"rev-vdW-DF2": 0.3, "r²SCAN+rVV10": 0.34, "optB88-vdW": 0.26, "RPBE": 0.18, "range": "0.16 eV, 59% of their mean size (0.08 eV without RPBE)", "signs": "agree"}, "rates": {"about": "By transition-state theory, at kT/h over the highest in free energy of the top and the two sides, with no tunnelling, diffusion or count of equivalent paths. Where two fragments meet, a constant is per site, and is to be multiplied by both coverages. The adsorbate's atoms vibrate harmonically on a rigid slab, with imaginary modes and those under 50 cm⁻¹ raised to that, which understates the entropy of what is loosely bound.", "°C": [200, 300, 400], "forward": {"rev-vdW-DF2_zero_point_change_to_the_top_eV": 0.0, "rev-vdW-DF2_prefactor_over_the_top_at_300_°C_per_s": "1.2e+13", "log10_rate_constant_per_s": {"rev-vdW-DF2": [2.2, 4.2, 5.5], "r²SCAN+rVV10": [1.1, 3.3, 4.8], "optB88-vdW": [3.5, 5.2, 6.4], "RPBE": [3.9, 5.6, 6.7], "range": [2.8, 2.3, 1.9], "range_without_RPBE": [2.4, 1.9, 1.6]}}, "backward": {"rev-vdW-DF2_zero_point_change_to_the_top_eV": -0.02, "rev-vdW-DF2_prefactor_over_the_top_at_300_°C_per_s": "1.0e+13", "log10_rate_constant_per_s": {"rev-vdW-DF2": [5.6, 6.9, 7.9], "r²SCAN+rVV10": [4.9, 6.4, 7.4], "optB88-vdW": [6.4, 7.6, 8.5], "RPBE": [5.9, 7.2, 8.1], "range": [1.5, 1.2, 1.1], "range_without_RPBE": [1.5, 1.2, 1.1]}}}, "in_rev-vdW-DF2": {"apart": {"Mo(CH2CHCH2)2*": "Mo to 4 Mo; C to 2 Mo (×4); C to 1 Mo (×2)", "Mo(CH2CHCH2)*": "Mo to 4 Mo; C to 3 Mo; H to 1 Mo; C to 1 Mo; C to 2 Mo", "CH2CHCH2*": "C to 2 Mo; H to 1 Mo (×2); C to 1 Mo; C to 3 Mo"}, "along_the_path": {"before": {"eV_against_the_top_on_the_structures_mesh": -0.96, "parting_Mo1–C5_Å": 2.43, "bonded": "Mo to 4 Mo; C to 2 Mo (×4); C to 1 Mo (×2)"}, "top": {"eV_against_the_top_on_the_structures_mesh": 0.0, "parting_Mo1–C5_Å": 3.08, "bonded": "Mo to 4 Mo; C to 2 Mo (×2); H to 1 Mo; C to 1 Mo (×3); C to 3 Mo"}, "after": {"eV_against_the_top_on_the_structures_mesh": -0.57, "parting_Mo1–C5_Å": 4.0, "bonded": "Mo to 4 Mo; C to 2 Mo (×4); H to 1 Mo (×2); C to 1 Mo; C to 3 Mo"}}, "at_the_top": {"bonds_to_the_slab_Å": {"Mo1–Mo(s)": [2.37, 2.44, 2.83, 2.84], "C2–Mo(s)": [2.33, 2.37], "H3–Mo(s)": [2.09], "C5–Mo(s)": [2.31], "C7–Mo(s)": [2.23], "C10–Mo(s)": [2.32, 2.4], "C13–Mo(s)": [2.14], "C15–Mo(s)": [2.32, 2.37, 2.66]}, "own_bonds_Å": {"C2–C5": 1.46, "C5–C7": 1.49, "Mo1–C13": 2.46, "C10–C13": 1.49, "C13–C15": 1.5}, "bader_charge_e": -1.8, "bader_charges_e": {"Mo1": 0.12, "C2": -0.36, "C5": -0.19, "C7": -0.28, "C10": -0.37, "C13": -0.28, "C15": -0.4}, "work_function_eV": {"clean": 4.84, "with_it": 3.89}, "d_band_centre_of_the_bonded_atoms_when_clean_eV": -0.21, "largest_move_of_a_slab_atom_Å": 0.17, "wavenumbers_cm-1": "169i 101 109 111 127 196 231 239 288 294 335 380 402 406 420 451 511 546 653 675 701 728 772 872 907 927 948 975 978 1009 1043 1053 1094 1121 1129 1193 1265 1276 1311 1339 1370 2526 2577 2625 2687 2738 2822 2918 2923 2973 2998", "structure_Å": "Mo1 0.00 0.00 1.86; C2 -3.37 0.87 1.96; H3 -4.43 1.25 2.08; H4 -3.27 -0.10 2.48; C5 -2.38 1.89 2.29; H6 -1.55 1.60 2.97; C7 -2.79 3.33 2.35; H8 -3.79 3.48 2.79; H9 -2.05 3.96 2.87; C10 3.19 -0.94 1.96; H11 4.07 -1.62 2.20; H12 3.34 0.05 2.43; C13 1.87 -1.54 2.29; H14 1.35 -1.21 3.23; C15 1.69 -2.97 1.86; H16 0.76 -3.42 2.29; H17 2.57 -3.61 2.15; Mo(s) -0.95 -1.35 0.06; Mo(s) -1.94 1.16 0.14; Mo(s) 1.79 -1.39 0.16; Mo(s) 0.87 1.22 0.02; Mo(s) -4.65 1.20 0.00; Mo(s) -2.73 3.71 0.16; Mo(s) 4.52 -1.45 0.03; Mo(s) -0.02 -3.91 0.05; Mo(s) 2.75 -3.99 0.02"}}, "run_times": ["a search for a fragment's poses with the learned potential PET-MAD (81 atoms): 335 s on 16 vCPUs (Intel Xeon).", "a search for a step's saddles with the learned potential PET-MAD (81 atoms): 1,570 s on 16 vCPUs (AMD EPYC).", "rev-vdW-DF2 search for a saddle and its ends in our DFT code, with the learned potential PET-MAD choosing the steps (81 atoms): 1,220 s on 16 vCPUs (Intel Xeon).", "rev-vdW-DF2 relaxation of a slab in our DFT code (64 atoms): 29 s on 16 vCPUs (AMD EPYC).", "rev-vdW-DF2 single point on a slab in our DFT code, with a search for lower electronic states, 3 runs (64 to 81 atoms): 19 to 396 s each on 16 vCPUs (AMD EPYC).", "r²SCAN+rVV10 single point on a slab in our DFT code, with a search for lower electronic states, 2 runs (64 to 81 atoms): 123 to 204 s each on 16 vCPUs (AMD EPYC).", "optB88-vdW single point on a slab in our DFT code, with a search for lower electronic states, 2 runs (64 to 81 atoms): 37 to 81 s each on 16 vCPUs (AMD EPYC).", "RPBE single point on a slab in our DFT code, with a search for lower electronic states, 2 runs (64 to 81 atoms): 32 to 61 s each on 16 vCPUs (AMD EPYC, Intel Xeon).", "searches for saddles and their ends with a learned potential, and not DFT (81 atoms): 8 s on one shared H100.", "rev-vdW-DF2 force constants of an adsorbate by finite differences in our DFT code, 3 runs (81 atoms): 446 to 710 s each on 16 vCPUs (AMD EPYC)."]}